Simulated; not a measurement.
{"formula": "Zr4Pd2N", "space_group": "Fd-3m", "property": "phonon spectrum", "method": {"name": "harmonic phonons by finite displacements in r²SCAN", "program": "The DFT code for the forces and phonopy 4.13 for the interpolation, with our own scripts for the force constants and sums", "known_error": "In our tests on crystals that r²SCAN makes metals without moments, the entropy at 298 K was typically 2% from the measured one and at worst 13% too low (13 crystals), the highest optical frequency at Γ, without any longitudinal shift, typically 4% and at worst 14% (14), and the zone's boundary wasn't tested."}, "notes": ["The force constants are from frozen waves at 3 distinct wavevectors, on a superlattice that is at least 17 Å across.", "The electrons are smeared by 0.15 eV, which weakens any anomaly that comes from the Fermi surface.", "The sums over the modes are given whether or not the crystal survives to each temperature, and leave out anharmonicity, thermal expansion and the electrons' part.", "The k-points can move a metal's low modes far: in our tests a denser mesh raised one by half in one metal, and made a large imaginary one real in another.", "An instability that the Fermi surface causes between the calculated wavevectors could be missed, as could a weak one to a uniform strain.", "The Debye temperature is that of a Debye spectrum with the same mean frequency, and can lie far from the usual one, which rests on the sound waves.", "The dispersion's lines are in the reciprocal axes of the conventional cell, and run from Γ up to the wave that doubles the primitive cell. A point with * is interpolated, which is least sure for the lowest branches, and can make a real mode imaginary."], "values": {"has_imaginary_modes": false, "highest_frequency_cm-1": 466, "optical_frequencies_at_gamma_cm-1": [56, 56, 56, 74, 74, 79, 88, 88, 88, 97, 97, 97, 102, 102, 102, 112, 112, 112, 119, 119, 119, 123, 125, 125, 130, 130, 130, 132, 132, 132, 134, 134, 150, 150, 150, 150, 150, 154, 154, 154, 164, 164, 164, 177, 177, 177, 185, 185, 185, 195, 200, 200, 202, 202, 202, 205, 205, 205, 210, 211, 211, 211, 219, 220, 220, 220, 233, 233, 233, 404, 404, 404, 419, 419, 419, 458, 458, 458, 460, 466, 466], "frequencies_at_zone_boundary_cm-1": {"X": [29, 29, 63, 63, 66, 66, 78, 78, 89, 89, 96, 96, 103, 103, 108, 108, 112, 112, 112, 112, 112, 112, 119, 119, 121, 121, 129, 129, 130, 130, 131, 131, 132, 132, 142, 142, 143, 143, 144, 144, 152, 152, 165, 165, 167, 167, 170, 170, 172, 172, 185, 185, 189, 189, 192, 192, 196, 196, 197, 197, 203, 203, 210, 210, 214, 214, 224, 224, 230, 230, 247, 247, 415, 415, 427, 427, 438, 438, 440, 440, 441, 441, 461, 461], "L": [41, 41, 61, 61, 65, 65, 66, 66, 88, 88, 95, 97, 100, 101, 101, 101, 105, 105, 110, 110, 112, 120, 122, 122, 128, 128, 129, 129, 132, 133, 134, 134, 136, 138, 138, 138, 141, 141, 142, 149, 149, 157, 158, 158, 172, 172, 175, 175, 177, 182, 182, 184, 184, 187, 192, 193, 193, 194, 194, 199, 207, 207, 211, 211, 211, 223, 223, 224, 231, 238, 238, 238, 403, 419, 419, 432, 432, 432, 440, 440, 444, 460, 462, 462]}, "dispersion_cm-1": {"(ζ, 0, 0)": {"ζ = 0": [0, 0, 0, 56, 56, 56, 75, 75, 79, 88, 88, 88, 97, 97, 97, 102, 102, 102, 112, 112, 112, 119, 119, 119, 123, 125, 125, 130, 130, 130, 132, 132, 132, 134, 134, 150, 150, 150, 150, 150, 154, 154, 154, 164, 164, 164, 177, 177, 177, 185, 185, 185, 195, 200, 200, 202, 202, 202, 205, 205, 205, 210, 211, 211, 211, 219, 220, 220, 220, 233, 233, 233, 404, 404, 404, 419, 419, 419, 458, 458, 458, 460, 466, 466], "ζ = 1/2*": [29, 29, 51, 51, 59, 73, 73, 78, 83, 84, 84, 96, 96, 101, 101, 106, 106, 107, 108, 112, 112, 115, 119, 123, 123, 125, 126, 130, 130, 130, 132, 135, 136, 136, 143, 144, 144, 144, 145, 145, 145, 151, 151, 169, 169, 171, 175, 182, 182, 185, 185, 186, 189, 190, 190, 193, 198, 199, 201, 204, 204, 205, 206, 206, 208, 224, 225, 225, 227, 228, 240, 240, 409, 409, 415, 421, 421, 426, 452, 452, 455, 459, 459, 464], "ζ = 1": [29, 29, 63, 63, 66, 66, 78, 78, 89, 89, 96, 96, 103, 103, 108, 108, 112, 112, 112, 112, 112, 112, 119, 119, 121, 121, 129, 129, 130, 130, 131, 131, 132, 132, 142, 142, 143, 143, 144, 144, 152, 152, 165, 165, 167, 167, 170, 170, 172, 172, 185, 185, 189, 189, 192, 192, 196, 196, 197, 197, 203, 203, 210, 210, 214, 214, 224, 224, 230, 230, 247, 247, 415, 415, 427, 427, 438, 438, 440, 440, 441, 441, 461, 461]}, "(ζ, ζ, 0)": {"ζ = 0": [0, 0, 0, 56, 56, 56, 75, 75, 79, 88, 88, 88, 97, 97, 97, 102, 102, 102, 112, 112, 112, 119, 119, 119, 123, 125, 125, 130, 130, 130, 132, 132, 132, 134, 134, 150, 150, 150, 150, 150, 154, 154, 154, 164, 164, 164, 177, 177, 177, 185, 185, 185, 195, 200, 200, 202, 202, 202, 205, 205, 205, 210, 211, 211, 211, 219, 220, 220, 220, 233, 233, 233, 404, 404, 404, 419, 419, 419, 458, 458, 458, 460, 466, 466], "ζ = 1/2*": [35, 41, 56, 58, 59, 70, 72, 81, 83, 88, 90, 91, 100, 102, 104, 105, 106, 106, 107, 110, 115, 120, 120, 123, 124, 126, 127, 130, 130, 131, 133, 135, 135, 136, 138, 140, 141, 142, 145, 146, 149, 154, 158, 167, 169, 171, 173, 179, 181, 182, 184, 185, 185, 186, 187, 189, 193, 193, 197, 202, 203, 205, 209, 213, 215, 222, 224, 225, 229, 232, 238, 244, 408, 415, 422, 422, 424, 434, 438, 450, 452, 456, 459, 462], "ζ = 1": [29, 29, 63, 63, 66, 66, 78, 78, 89, 89, 96, 96, 103, 103, 108, 108, 112, 112, 112, 112, 112, 112, 119, 119, 121, 121, 129, 129, 130, 130, 131, 131, 132, 132, 142, 142, 143, 143, 144, 144, 152, 152, 165, 165, 167, 167, 170, 170, 172, 172, 185, 185, 189, 189, 192, 192, 196, 196, 197, 197, 203, 203, 210, 210, 214, 214, 224, 224, 230, 230, 247, 247, 415, 415, 427, 427, 438, 438, 440, 440, 441, 441, 461, 461]}, "(ζ, ζ, ζ)": {"ζ = 0": [0, 0, 0, 56, 56, 56, 75, 75, 79, 88, 88, 88, 97, 97, 97, 102, 102, 102, 112, 112, 112, 119, 119, 119, 123, 125, 125, 130, 130, 130, 132, 132, 132, 134, 134, 150, 150, 150, 150, 150, 154, 154, 154, 164, 164, 164, 177, 177, 177, 185, 185, 185, 195, 200, 200, 202, 202, 202, 205, 205, 205, 210, 211, 211, 211, 219, 220, 220, 220, 233, 233, 233, 404, 404, 404, 419, 419, 419, 458, 458, 458, 460, 466, 466], "ζ = 1/4*": [31, 31, 52, 52, 55, 63, 76, 77, 77, 84, 84, 95, 96, 101, 101, 101, 105, 105, 111, 111, 112, 119, 119, 124, 125, 126, 126, 130, 130, 131, 131, 135, 135, 137, 137, 142, 144, 144, 147, 149, 149, 153, 153, 169, 169, 169, 177, 177, 182, 185, 185, 186, 189, 192, 192, 194, 199, 199, 201, 201, 205, 205, 209, 209, 211, 223, 224, 224, 228, 235, 235, 236, 403, 412, 412, 421, 421, 423, 453, 453, 453, 459, 464, 464], "ζ = 1/2": [41, 41, 61, 61, 65, 65, 66, 66, 88, 88, 95, 97, 100, 101, 101, 101, 105, 105, 110, 110, 112, 120, 122, 122, 128, 128, 129, 129, 132, 133, 134, 134, 136, 138, 138, 138, 141, 141, 142, 149, 149, 157, 158, 158, 172, 172, 175, 175, 177, 182, 182, 184, 184, 187, 192, 193, 193, 194, 194, 199, 207, 207, 211, 211, 211, 223, 223, 224, 231, 238, 238, 238, 403, 419, 419, 432, 432, 432, 440, 440, 444, 460, 462, 462]}}, "density_of_states": {"bin_width_cm-1": 25, "percent_of_modes": [0, 2, 6, 7, 15, 18, 7, 14, 11, 5, 0, 0, 0, 0, 0, 0, 5, 5, 4]}, "mean_frequency_cm-1": 188, "mean_frequency_by_element_cm-1": {"Zr": 165, "Pd": 113, "N": 429}, "debye_temperature_of_the_mean_frequency_K": 360, "widest_gap_cm-1": 156, "branch_groups": [{"branches": 72, "range_cm-1": [0, 247], "kinetic_energy_percent": {"Zr": 66, "Pd": 33}}, {"branches": 12, "range_cm-1": [403, 466], "kinetic_energy_percent": {"N": 98}}], "zero_point_energy_meV_per_atom": 34.9, "vibrational_free_energy_meV_per_atom": {"50 K": 34, "100 K": 31, "200 K": 12, "298 K": -16, "600 K": -147, "1000 K": -379}, "vibrational_entropy_J_per_K_mol_atoms": {"50 K": 3.3, "100 K": 11.0, "200 K": 23.7, "298 K": 32.5, "600 K": 49.1, "1000 K": 61.7}, "isochoric_heat_capacity_J_per_K_mol_atoms": {"50 K": 7.0, "100 K": 15.1, "200 K": 21.0, "298 K": 22.9, "600 K": 24.4, "1000 K": 24.7}, "isochoric_specific_heat_at_298_K_J_per_g_K": 0.271, "mean_on_site_force_constant_N_per_m": {"Zr": 161, "Pd": 91, "N": 154}, "rms_displacement_along_one_axis_at_298_K_Å": {"Zr": 0.074, "Pd": 0.096, "N": 0.073}, "rms_displacement_along_one_axis_at_0_K_Å": {"Zr": 0.036, "Pd": 0.041, "N": 0.055}}, "structure": {"origin_choice": 2, "cell": {"a": 12.487}, "sites": [["Zr", "16c", 0, 0, 0], ["Zr", "48f", 0.4441, 0.125, 0.125], ["Pd", "32e", 0.2152, 0.2152, 0.2152], ["N", "16d", 0.5, 0.5, 0.5]], "relaxed_in": "r²SCAN", "starting_structure": "a calculated one from the Materials Project"}, "ground_state": {"method": "r²SCAN", "program": "dft", "energy_above_hull_meV_per_atom": 0, "magnetic_order": "none"}, "notes_on_the_results": {"notes": ["The zone's boundary is listed only where a wave doubles the cell. The softest mode there has 61% of its kinetic energy on Pd and 39% on Zr."]}, "run_times": {"this_property": ["r²SCAN single point, 26 runs: from 23 s (28 atoms, 6×6×6 k-mesh) to 9.8 min (56 atoms, 108 k-points) on 16 vCPUs, summing to 2.4 h.", "phonopy, phonon spectrum and thermal properties from given force constants (28 atoms): 2 s on 4 vCPUs (AMD EPYC).", "phonopy, phonon density of states from given force constants (28 atoms): 2 s on 4 vCPUs (AMD EPYC).", "phonopy, phonon dispersion from given force constants (28 atoms): 2 s on 4 vCPUs (AMD EPYC).", "Together these used 38 vCPU-hours."]}}